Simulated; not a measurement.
{"formula": "CdSiN2", "space_group": "I-42d", "property": "Seebeck coefficient against doping and temperature", "of": {"carriers": "holes"}, "method": {"name": "Boltzmann equation at a constant relaxation time, on HSE06's bands with spin–orbit coupling, as our own script fitted them to its levels and r²SCAN's", "program": "The DFT code and BoltzTraP2 26.3.1"}, "notes": ["BoltzTraP2 interpolated the bands from 165 k-points that symmetry leaves distinct, and misses further points near the edges by about 2 meV.", "Each mass is that of one parabolic band with as many holes and the same conductivity or Seebeck coefficient.", "The values without an axis are for grains of all orientations side by side.", "While one sign of carrier conducts, the coefficient depends on how the relaxation time changes with energy, and not on its length. The second set of values has scattering in proportion to the density of states, which in doped crystals missed measurements by more, nearly always falling short, and sometimes had the wrong sign.", "Doping only moves the Fermi level in the static crystal's bands, which is crude at 10²¹ per cm³. Phonon drag and polarons are left out, and whether the crystal can be so doped or so heated isn't calculated.", "The remaining notes are on the crystal's structure and ground state.", "The gap in r²SCAN is typically 20 to 30% too narrow, by our tests."], "caution": "Some of these results are doubtful; see the notes after them.", "structure": {"cell": {"a": 4.801, "c": 8.165}, "sites": [["Cd", "4a", 0, 0, 0], ["Si", "4b", 0, 0, 0.5], ["N", "8d", 0.3429, 0.25, 0.125]], "relaxed_in": "r²SCAN", "starting_structure": "a calculated one from the Alexandria database"}, "values": {"net_doping_per_cm3": [1e+18, 1e+19, 1e+20, 1e+21], "seebeck_coefficient_microvolt_per_K": {"300 K": [619, 422, 234, 108], "600 K": [750, 552, 357, 185], "900 K": [819, 621, 424, 236]}, "seebeck_coefficient_with_scattering_by_density_of_states_microvolt_per_K": {"300 K": [540, 343, 159, 21], "600 K": [648, 450, 256, 87], "900 K": [720, 522, 326, 143]}, "seebeck_coefficient_by_axis_microvolt_per_K": {"a": {"300 K": [617, 420, 233, 108], "600 K": [750, 552, 357, 185], "900 K": [818, 620, 422, 234]}, "c": {"300 K": [623, 426, 238, 108], "600 K": [751, 553, 358, 185], "900 K": [823, 625, 428, 241]}}, "conductivity_over_relaxation_time_1e18_per_ohm_m_s": {"300 K": [0.026, 0.26, 2.5, 21], "600 K": [0.02, 0.2, 2.0, 18], "900 K": [0.016, 0.16, 1.6, 15]}, "conductivity_over_relaxation_time_by_axis_1e18_per_ohm_m_s": {"a": {"300 K": [0.029, 0.29, 2.8, 23], "600 K": [0.022, 0.22, 2.2, 19], "900 K": [0.017, 0.17, 1.7, 16]}, "c": {"300 K": [0.021, 0.21, 2.1, 18], "600 K": [0.017, 0.17, 1.6, 15], "900 K": [0.013, 0.13, 1.3, 12]}}, "fermi_level_below_the_valence_band_top_eV": {"300 K": [-0.12, -0.06, 0.01, 0.11], "600 K": [-0.31, -0.19, -0.07, 0.07], "900 K": [-0.53, -0.36, -0.18, 0.02]}, "conductivity_mass_in_electron_masses": {"300 K": [1.1, 1.1, 1.1, 1.3], "600 K": [1.4, 1.4, 1.4, 1.6], "900 K": [1.8, 1.8, 1.8, 1.9]}, "seebeck_mass_in_electron_masses": {"300 K": [2.6, 2.7, 2.8, 3.9], "600 K": [3.6, 3.7, 3.7, 4.2], "900 K": [4.2, 4.2, 4.2, 4.4]}, "highest_power_factor_over_relaxation_time_1e10_W_per_m_K2_s": {"300 K": 24, "600 K": 60, "900 K": 81}, "doping_at_that_power_factor_per_cm3": {"300 K": 1e+21, "600 K": 1e+21, "900 K": 1e+21}, "seebeck_coefficient_at_that_power_factor_microvolt_per_K": {"300 K": 108, "600 K": 185, "900 K": 236}, "gap_of_these_bands_eV": 3.0}, "ground_state": {"method": "r²SCAN", "program": "dft", "energy_above_hull_meV_per_atom": 23, "magnetic_order": "none"}, "notes_on_the_results": {"notes": ["The bands are r²SCAN's, corrected by a fit to HSE06's own levels at 48 k-points. Near the edges the fit misses a point that is left out of it by about 2 meV, on average.", "The bands have a gap of 3.00 eV, against a gap of 2.18 eV in r²SCAN with spin–orbit coupling.", "Within 0.3 eV of their top, the valence bands have maxima at a point near k = (0.31, 0, 1) (4 valleys), at the zone-boundary point k = (0.5, 0, 0.5) (4 valleys, 0.12 eV lower) and at a point near k = (0.42, 0, 0.6) (8 valleys, 0.24 eV lower). Here k is in the reciprocal axes of the conventional cell. Valleys with a barrier of under 15 meV between them count as one.", "The highest power factor is sought among the dopings of 10¹⁷ to 10²¹ per cm³ that give the coefficient the carriers' own sign, and leave the Fermi level within 0.5 eV of the gap. At 300, 600 and 900 K it is still rising at one of those limits.", "The remaining notes are on the crystal's structure and ground state.", "Another structure of this formula, one from the Materials Project in space group Pna2_1, lies 6 meV per atom below the crystal."], "on_the_method": {"known_error": "In our only tests with gaps over 1 eV in r²SCAN, on three oxides and TiCoSb, whose gaps reach 2.2 eV, it fell short of all 14 measured coefficients, typically by a third."}}, "run_times": {"this_property": ["r²SCAN+SOC single point with band energies, 2 runs (8 atoms, 5×5×5 k-mesh): 11 s (bands at 50 k-points) and 19 s (bands at 134 k-points) on 16 vCPUs (AMD EPYC).", "r²SCAN+SOC single point with band energies, 4 runs (8 atoms, 5×5×5 k-mesh): from 11 s (bands at 3 k-points) to 16 s (bands at 16 k-points) on 4 vCPUs (AMD EPYC), summing to 52 s.", "Gaussian-process model of a hybrid's correction to the bands, 3 runs: 2 s each on 4 vCPUs (AMD EPYC), summing to 6 s.", "HSE06+SOC single point with band energies, 2 runs (8 atoms, 75 k-points, light settings): 74 s (bands at 16 k-points) and 91 s (bands at 20 k-points) on 16 vCPUs (AMD EPYC).", "BoltzTraP2, band interpolation and Boltzmann transport (8 atoms, 10 bands, 165 irreducible k-points): 11 s on 4 vCPUs (AMD EPYC).", "BoltzTraP2, band interpolation and search for valleys (8 atoms, 10 bands, 165 irreducible k-points): 4 s on 4 vCPUs (AMD EPYC).", "Together these used 57 vCPU-minutes."]}}